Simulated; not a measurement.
{"series": "The resistance that guests add to the (111) twin boundary of NiSi (MnP type)", "what_changes": "the guest", "about": "These values are gathered from the members' own records, and the series may have further members that aren't given here. A pair of members is compared in the methods that have both. The methods disagree on it if two put it in opposite orders, each by more than any stated margin, and it's otherwise too close to tell if one is within that margin. Signs are counted likewise. A percentage is null where the mean size is within the margin. Agreement between methods doesn't show that they're right.", "quantities": [{"quantity": "the added specific resistance at 0.88 guests per nm², in fΩ m²", "methods_and_checks": [{"for": ["Al in place of Ni", "Al in place of Si", "B as an interstitial", "B in place of Si", "C as an interstitial", "C in place of Si", "Cl in place of Ni", "Cl in place of Si", "Co in place of Ni", "Cu in place of Ni", "Cu in place of Si", "F as an interstitial", "H as an interstitial", "N as an interstitial", "Ni in place of Si", "O as an interstitial", "P in place of Ni", "P in place of Si", "Ru in place of Ni", "S in place of Ni", "S in place of Si", "Si in place of Ni", "Ti in place of Ni", "Ti in place of Si"], "about": "Landauer transmission from plane-wave DFT, in r²SCAN, PBEsol and LAK (the meta-GGA of Lebeda, Aschebrock and Kümmel), across one flat, ordered boundary that r²SCAN relaxed from potentials' proposals. The resistance leaves out the perfect crystals' ballistic one. We found no usable measurement of what a known amount of an impurity adds to a boundary's resistance. On elemental metals' clean boundaries this method missed its lab check, as in earlier studies, since real polycrystals resisted up to several times as much. The guests are an ordered array, relaxed from the lowest site that a dilute search found."}, {"for": ["Mn in place of Ni", "Mn in place of Si"], "about": "The resistance leaves out the perfect crystals' ballistic one. We found no usable measurement of what a known amount of an impurity adds to a boundary's resistance. On elemental metals' clean boundaries this method missed its lab check, as in earlier studies, since real polycrystals resisted up to several times as much. The guests are an ordered array, relaxed from the lowest site that a dilute search found."}], "members": [{"member": "Al in place of Ni", "note": "The clean boundary has 1.55 fΩ m² in r²SCAN. In r²SCAN and PBEsol and LAK this cell or the clean one lacks the second, refined self-consistent run, so their difference is less sure.", "r²SCAN": -0.06, "PBEsol": -0.04, "LAK": -0.08}, {"member": "Al in place of Si", "note": "The clean boundary has 1.55 fΩ m² in r²SCAN. In r²SCAN the guest hardly binds to this boundary, if at all, so it wouldn't gather there. Its site lies 1.4 Å from the plane. In r²SCAN and PBEsol and LAK this cell or the clean one lacks the second, refined self-consistent run, so their difference is less sure.", "r²SCAN": -0.01, "PBEsol": -0.01, "LAK": -0.01}, {"member": "B as an interstitial", "note": "The clean boundary has 1.55 fΩ m² in r²SCAN. In r²SCAN and PBEsol and LAK this cell or the clean one lacks the second, refined self-consistent run, so their difference is less sure.", "r²SCAN": -0.02, "PBEsol": 0.0, "LAK": -0.04}, {"member": "B in place of Si", "note": "The clean boundary has 1.55 fΩ m² in r²SCAN. In r²SCAN and PBEsol and LAK this cell or the clean one lacks the second, refined self-consistent run, so their difference is less sure.", "r²SCAN": 0.01, "PBEsol": 0.02, "LAK": 0.0}, {"member": "C as an interstitial", "note": "The clean boundary has 1.55 fΩ m² in r²SCAN. In r²SCAN and PBEsol and LAK this cell or the clean one lacks the second, refined self-consistent run, so their difference is less sure.", "r²SCAN": -0.07, "PBEsol": -0.04, "LAK": -0.09}, {"member": "C in place of Si", "note": "The clean boundary has 1.55 fΩ m² in r²SCAN. In r²SCAN and PBEsol and LAK this cell or the clean one lacks the second, refined self-consistent run, so their difference is less sure.", "r²SCAN": 0.04, "PBEsol": 0.07, "LAK": 0.02}, {"member": "Cl in place of Ni", "note": "The clean boundary has 1.55 fΩ m² in r²SCAN. In r²SCAN and PBEsol and LAK this cell or the clean one lacks the second, refined self-consistent run, so their difference is less sure.", "r²SCAN": 0.05, "PBEsol": 0.05, "LAK": 0.04}, {"member": "Cl in place of Si", "note": "The clean boundary has 1.55 fΩ m² in r²SCAN. In r²SCAN and PBEsol and LAK this cell or the clean one lacks the second, refined self-consistent run, so their difference is less sure.", "r²SCAN": 0.17, "PBEsol": 0.16, "LAK": 0.18}, {"member": "Co in place of Ni", "note": "The clean boundary has 1.55 fΩ m² in r²SCAN. In r²SCAN the guest hardly binds to this boundary, if at all, so it wouldn't gather there. Its site lies 2.8 Å from the plane, inside a grain. In r²SCAN and PBEsol and LAK this cell or the clean one lacks the second, refined self-consistent run, so their difference is less sure.", "r²SCAN": 0.04, "PBEsol": 0.04, "LAK": 0.04}, {"member": "Cu in place of Ni", "note": "The clean boundary has 1.55 fΩ m² in r²SCAN. In r²SCAN and PBEsol and LAK this cell or the clean one lacks the second, refined self-consistent run, so their difference is less sure.", "r²SCAN": -0.02, "PBEsol": -0.02, "LAK": -0.02}, {"member": "Cu in place of Si", "note": "The clean boundary has 1.55 fΩ m² in r²SCAN. In r²SCAN the guest hardly binds to this boundary, if at all, so it wouldn't gather there. Its site lies 1.1 Å from the plane. In r²SCAN and PBEsol and LAK this cell or the clean one lacks the second, refined self-consistent run, so their difference is less sure.", "r²SCAN": 0.06, "PBEsol": 0.07, "LAK": 0.05}, {"member": "F as an interstitial", "note": "The clean boundary has 1.55 fΩ m² in r²SCAN. In r²SCAN and PBEsol and LAK this cell or the clean one lacks the second, refined self-consistent run, so their difference is less sure.", "r²SCAN": 0.12, "PBEsol": 0.12, "LAK": 0.12}, {"member": "H as an interstitial", "note": "The clean boundary has 1.55 fΩ m² in r²SCAN. In r²SCAN and PBEsol and LAK this cell or the clean one lacks the second, refined self-consistent run, so their difference is less sure.", "r²SCAN": 0.03, "PBEsol": 0.03, "LAK": 0.03}, {"member": "Mn in place of Ni", "r²SCAN": 0.07, "PBEsol": 0.1, "LDA": 0.11}, {"member": "Mn in place of Si", "r²SCAN": 0.04, "PBEsol": 0.05, "LDA": 0.06}, {"member": "N as an interstitial", "note": "The clean boundary has 1.55 fΩ m² in r²SCAN. In r²SCAN and PBEsol and LAK this cell or the clean one lacks the second, refined self-consistent run, so their difference is less sure.", "r²SCAN": -0.07, "PBEsol": -0.04, "LAK": -0.09}, {"member": "Ni in place of Si", "note": "The clean boundary has 1.55 fΩ m² in r²SCAN. In r²SCAN and PBEsol and LAK this cell or the clean one lacks the second, refined self-consistent run, so their difference is less sure.", "r²SCAN": 0.0, "PBEsol": 0.03, "LAK": -0.04}, {"member": "O as an interstitial", "note": "The clean boundary has 1.55 fΩ m² in r²SCAN. In r²SCAN and PBEsol and LAK this cell or the clean one lacks the second, refined self-consistent run, so their difference is less sure.", "r²SCAN": 0.04, "PBEsol": 0.06, "LAK": 0.02}, {"member": "P in place of Ni", "note": "The clean boundary has 1.55 fΩ m² in r²SCAN. In r²SCAN and PBEsol and LAK this cell or the clean one lacks the second, refined self-consistent run, so their difference is less sure.", "r²SCAN": -0.14, "PBEsol": -0.11, "LAK": -0.16}, {"member": "P in place of Si", "note": "The clean boundary has 1.55 fΩ m² in r²SCAN. In r²SCAN and PBEsol and LAK this cell or the clean one lacks the second, refined self-consistent run, so their difference is less sure.", "r²SCAN": -0.01, "PBEsol": 0.01, "LAK": -0.02}, {"member": "Ru in place of Ni", "note": "The clean boundary has 1.55 fΩ m² in r²SCAN. In r²SCAN and PBEsol and LAK this cell or the clean one lacks the second, refined self-consistent run, so their difference is less sure.", "r²SCAN": 0.06, "PBEsol": 0.07, "LAK": 0.05}, {"member": "S in place of Ni", "note": "The clean boundary has 1.55 fΩ m² in r²SCAN. In r²SCAN and PBEsol and LAK this cell or the clean one lacks the second, refined self-consistent run, so their difference is less sure.", "r²SCAN": -0.03, "PBEsol": -0.03, "LAK": -0.04}, {"member": "S in place of Si", "note": "The clean boundary has 1.55 fΩ m² in r²SCAN. In r²SCAN and PBEsol and LAK this cell or the clean one lacks the second, refined self-consistent run, so their difference is less sure.", "r²SCAN": 0.01, "PBEsol": 0.02, "LAK": 0.0}, {"member": "Si in place of Ni", "note": "The clean boundary has 1.55 fΩ m² in r²SCAN. In r²SCAN and PBEsol and LAK this cell or the clean one lacks the second, refined self-consistent run, so their difference is less sure.", "r²SCAN": -0.04, "PBEsol": -0.01, "LAK": -0.06}, {"member": "Ti in place of Ni", "note": "The clean boundary has 1.55 fΩ m² in r²SCAN. In r²SCAN and PBEsol and LAK this cell or the clean one lacks the second, refined self-consistent run, so their difference is less sure.", "r²SCAN": 0.18, "PBEsol": 0.19, "LAK": 0.17}, {"member": "Ti in place of Si", "note": "The clean boundary has 1.55 fΩ m² in r²SCAN. In r²SCAN and PBEsol and LAK this cell or the clean one lacks the second, refined self-consistent run, so their difference is less sure.", "r²SCAN": 0.1, "PBEsol": 0.11, "LAK": 0.1}], "agreement": {"margin": 0.046, "PBEsol against r²SCAN": {"on_each_member's_sign": {"agree": 9, "disagree": 0, "too_close_to_tell": 17}, "on_each_pair's_order": {"agree": 199, "disagree": 0, "too_close_to_tell": 126}, "mean_difference": 0.0135, "mean_absolute_difference_as_percent_of_the_mean_size": 24.8, "mean_absolute_difference_in_changes_between_members_as_percent_of_their_mean_size": 17.5}, "LAK against r²SCAN": {"on_each_member's_sign": {"agree": 10, "disagree": 0, "too_close_to_tell": 14}, "on_each_pair's_order": {"agree": 183, "disagree": 0, "too_close_to_tell": 93}, "mean_difference": -0.0112, "mean_absolute_difference_as_percent_of_the_mean_size": 21.0, "mean_absolute_difference_in_changes_between_members_as_percent_of_their_mean_size": 13.8}, "LDA against r²SCAN": {"on_each_member's_sign": {"agree": 1, "disagree": 0, "too_close_to_tell": 1}, "on_each_pair's_order": {"agree": 0, "disagree": 0, "too_close_to_tell": 1}, "mean_difference": 0.03, "mean_absolute_difference_as_percent_of_the_mean_size": 54.5, "mean_absolute_difference_in_changes_between_members_as_percent_of_their_mean_size": null}}}, {"quantity": "the added specific resistance at 2.63 guests per nm², in fΩ m²", "methods_and_checks": [{"for": ["Al in place of Ni", "Al in place of Si", "B as an interstitial", "B in place of Si", "C as an interstitial", "C in place of Si", "Cl in place of Ni", "Cl in place of Si", "Co in place of Ni", "Cu in place of Ni", "Cu in place of Si", "H as an interstitial", "N as an interstitial", "O as an interstitial", "P in place of Ni", "P in place of Si", "Ru in place of Ni", "S in place of Ni", "S in place of Si", "Si in place of Ni", "Ti in place of Ni", "Ti in place of Si"], "about": "Landauer transmission from plane-wave DFT, in r²SCAN, PBEsol and LAK (the meta-GGA of Lebeda, Aschebrock and Kümmel), across one flat, ordered boundary that r²SCAN relaxed from potentials' proposals. The resistance leaves out the perfect crystals' ballistic one. We found no usable measurement of what a known amount of an impurity adds to a boundary's resistance. On elemental metals' clean boundaries this method missed its lab check, as in earlier studies, since real polycrystals resisted up to several times as much. The guests are an ordered array, relaxed from the lowest site that a dilute search found."}, {"for": ["Mn in place of Ni", "Mn in place of Si"], "about": "The resistance leaves out the perfect crystals' ballistic one. We found no usable measurement of what a known amount of an impurity adds to a boundary's resistance. On elemental metals' clean boundaries this method missed its lab check, as in earlier studies, since real polycrystals resisted up to several times as much. The guests are an ordered array, relaxed from the lowest site that a dilute search found."}], "members": [{"member": "Al in place of Ni", "note": "The clean boundary has 1.55 fΩ m² in r²SCAN. From its start at the searched site the grains slid by 0.4 Å, and neighbours' distances changed by up to 0.6 Å. So the boundary has changed its form, and the added resistance includes that. In r²SCAN and PBEsol and LAK this cell or the clean one lacks the second, refined self-consistent run, so their difference is less sure.", "r²SCAN": -0.23, "PBEsol": -0.19, "LAK": -0.27}, {"member": "Al in place of Si", "note": "The clean boundary has 1.55 fΩ m² in r²SCAN. In r²SCAN the guest hardly binds to this boundary, if at all, so it wouldn't gather there. Its site lies 1.4 Å from the plane. In r²SCAN and PBEsol and LAK this cell or the clean one lacks the second, refined self-consistent run, so their difference is less sure.", "r²SCAN": 0.01, "PBEsol": 0.01, "LAK": 0.0}, {"member": "B as an interstitial", "note": "The clean boundary has 1.55 fΩ m² in r²SCAN. In r²SCAN and PBEsol and LAK this cell or the clean one lacks the second, refined self-consistent run, so their difference is less sure.", "r²SCAN": 0.07, "PBEsol": 0.12, "LAK": 0.04}, {"member": "B in place of Si", "note": "The clean boundary has 1.55 fΩ m² in r²SCAN. In r²SCAN and PBEsol and LAK this cell or the clean one lacks the second, refined self-consistent run, so their difference is less sure.", "r²SCAN": 0.01, "PBEsol": 0.03, "LAK": -0.03}, {"member": "C as an interstitial", "note": "The clean boundary has 1.55 fΩ m² in r²SCAN. The methods differ by more than twofold on what the guest adds, so its size is unsettled. In r²SCAN and PBEsol and LAK this cell or the clean one lacks the second, refined self-consistent run, so their difference is less sure.", "r²SCAN": -0.12, "PBEsol": -0.04, "LAK": -0.17}, {"member": "C in place of Si", "note": "The clean boundary has 1.55 fΩ m² in r²SCAN. The methods differ by more than twofold on what the guest adds, so its size is unsettled. In r²SCAN and PBEsol and LAK this cell or the clean one lacks the second, refined self-consistent run, so their difference is less sure.", "r²SCAN": 0.12, "PBEsol": 0.16, "LAK": 0.07}, {"member": "Cl in place of Ni", "note": "The clean boundary has 1.55 fΩ m² in r²SCAN. In r²SCAN and PBEsol and LAK this cell or the clean one lacks the second, refined self-consistent run, so their difference is less sure.", "r²SCAN": 0.41, "PBEsol": 0.38, "LAK": 0.41}, {"member": "Cl in place of Si", "note": "The clean boundary has 1.55 fΩ m² in r²SCAN. In r²SCAN and PBEsol and LAK this cell or the clean one lacks the second, refined self-consistent run, so their difference is less sure.", "r²SCAN": 0.63, "PBEsol": 0.58, "LAK": 0.66}, {"member": "Co in place of Ni", "note": "The clean boundary has 1.55 fΩ m² in r²SCAN. In r²SCAN the guest hardly binds to this boundary, if at all, so it wouldn't gather there. Its site lies 2.8 Å from the plane, inside a grain. In r²SCAN and PBEsol and LAK this cell or the clean one lacks the second, refined self-consistent run, so their difference is less sure.", "r²SCAN": 0.11, "PBEsol": 0.1, "LAK": 0.11}, {"member": "Cu in place of Ni", "note": "The clean boundary has 1.55 fΩ m² in r²SCAN. In r²SCAN and PBEsol and LAK this cell or the clean one lacks the second, refined self-consistent run, so their difference is less sure.", "r²SCAN": -0.1, "PBEsol": -0.09, "LAK": -0.11}, {"member": "Cu in place of Si", "note": "The clean boundary has 1.55 fΩ m² in r²SCAN. In r²SCAN the guest hardly binds to this boundary, if at all, so it wouldn't gather there. Its site lies 1.1 Å from the plane. In r²SCAN and PBEsol and LAK this cell or the clean one lacks the second, refined self-consistent run, so their difference is less sure.", "r²SCAN": 0.1, "PBEsol": 0.13, "LAK": 0.07}, {"member": "H as an interstitial", "note": "The clean boundary has 1.55 fΩ m² in r²SCAN. In r²SCAN and PBEsol and LAK this cell or the clean one lacks the second, refined self-consistent run, so their difference is less sure.", "r²SCAN": 0.09, "PBEsol": 0.09, "LAK": 0.1}, {"member": "Mn in place of Ni", "r²SCAN": 0.3, "PBEsol": 0.28, "LDA": 0.29}, {"member": "Mn in place of Si", "r²SCAN": 0.26, "PBEsol": 0.29, "LDA": 0.31}, {"member": "N as an interstitial", "note": "The clean boundary has 1.55 fΩ m² in r²SCAN. The methods differ by more than twofold on what the guest adds, so its size is unsettled. In r²SCAN and PBEsol and LAK this cell or the clean one lacks the second, refined self-consistent run, so their difference is less sure.", "r²SCAN": -0.12, "PBEsol": -0.07, "LAK": -0.18}, {"member": "O as an interstitial", "note": "The clean boundary has 1.55 fΩ m² in r²SCAN. In r²SCAN and PBEsol and LAK this cell or the clean one lacks the second, refined self-consistent run, so their difference is less sure.", "r²SCAN": 0.3, "PBEsol": 0.24, "LAK": 0.36}, {"member": "P in place of Ni", "note": "The clean boundary has 1.55 fΩ m² in r²SCAN. In r²SCAN and PBEsol and LAK this cell or the clean one lacks the second, refined self-consistent run, so their difference is less sure.", "r²SCAN": 0.09, "PBEsol": 0.12, "LAK": 0.05}, {"member": "P in place of Si", "note": "The clean boundary has 1.55 fΩ m² in r²SCAN. In r²SCAN and PBEsol and LAK this cell or the clean one lacks the second, refined self-consistent run, so their difference is less sure.", "r²SCAN": 0.01, "PBEsol": 0.04, "LAK": -0.01}, {"member": "Ru in place of Ni", "note": "The clean boundary has 1.55 fΩ m² in r²SCAN. In r²SCAN and PBEsol and LAK this cell or the clean one lacks the second, refined self-consistent run, so their difference is less sure.", "r²SCAN": -0.01, "PBEsol": 0.03, "LAK": -0.05}, {"member": "S in place of Ni", "note": "The clean boundary has 1.55 fΩ m² in r²SCAN. In r²SCAN and PBEsol and LAK this cell or the clean one lacks the second, refined self-consistent run, so their difference is less sure.", "r²SCAN": 0.25, "PBEsol": 0.28, "LAK": 0.21}, {"member": "S in place of Si", "note": "The clean boundary has 1.55 fΩ m² in r²SCAN. In r²SCAN and PBEsol and LAK this cell or the clean one lacks the second, refined self-consistent run, so their difference is less sure.", "r²SCAN": 0.24, "PBEsol": 0.24, "LAK": 0.23}, {"member": "Si in place of Ni", "note": "The clean boundary has 1.55 fΩ m² in r²SCAN. In r²SCAN and PBEsol and LAK this cell or the clean one lacks the second, refined self-consistent run, so their difference is less sure.", "r²SCAN": 0.13, "PBEsol": 0.16, "LAK": 0.1}, {"member": "Ti in place of Ni", "note": "The clean boundary has 1.55 fΩ m² in r²SCAN. In r²SCAN and PBEsol and LAK this cell or the clean one lacks the second, refined self-consistent run, so their difference is less sure.", "r²SCAN": 0.79, "PBEsol": 0.86, "LAK": 0.76}, {"member": "Ti in place of Si", "note": "The clean boundary has 1.55 fΩ m² in r²SCAN. From its start at the searched site the grains slid by 0.6 Å, and neighbours' distances changed by up to 0.5 Å. So the boundary has changed its form, and the added resistance includes that. In r²SCAN and PBEsol and LAK this cell or the clean one lacks the second, refined self-consistent run, so their difference is less sure.", "r²SCAN": 0.47, "PBEsol": 0.46, "LAK": 0.47}], "agreement": {"margin": 0.046, "PBEsol against r²SCAN": {"on_each_member's_sign": {"agree": 19, "disagree": 0, "too_close_to_tell": 5}, "on_each_pair's_order": {"agree": 236, "disagree": 0, "too_close_to_tell": 40}, "mean_difference": 0.0167, "mean_absolute_difference_as_percent_of_the_mean_size": 15.3, "mean_absolute_difference_in_changes_between_members_as_percent_of_their_mean_size": 14.7}, "LAK against r²SCAN": {"on_each_member's_sign": {"agree": 17, "disagree": 0, "too_close_to_tell": 5}, "on_each_pair's_order": {"agree": 200, "disagree": 0, "too_close_to_tell": 31}, "mean_difference": -0.0195, "mean_absolute_difference_as_percent_of_the_mean_size": 14.3, "mean_absolute_difference_in_changes_between_members_as_percent_of_their_mean_size": 11.4}, "LDA against r²SCAN": {"on_each_member's_sign": {"agree": 2, "disagree": 0}, "on_each_pair's_order": {"agree": 0, "disagree": 0, "too_close_to_tell": 1}, "mean_difference": 0.02, "mean_absolute_difference_as_percent_of_the_mean_size": 10.7, "mean_absolute_difference_in_changes_between_members_as_percent_of_their_mean_size": null}}}]}